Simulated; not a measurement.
{"formula": "MgHgS2", "space_group": "Cm", "property": "large polarons", "method": {"name": "r²SCAN, by Fröhlich's model and Feynman's solution of it, from the band masses, the Born charges and the vibrations at Γ", "program": "dft", "known_error": "In our tests on six simple semiconductors and halides, the electrons' coupling lay within 20% of the value that follows from measurements in five (listed by Devreese, arXiv:cond-mat/0004497) and was half of it in CuCl (whose measured phonon we took from memory), and holes, edges of d or f bands and compounds of Pb, Bi or Po weren't tested."}, "notes": ["Spin–orbit coupling is left out. Where an edge is made of the levels of Hg, other than s levels, it can change that carrier's mass severalfold, and the other values change with the mass.", "Masses are in electron masses, at the polar phonons' energy from each band edge, and α is the Fröhlich coupling. The model leaves out short-range forces, which can trap a carrier whatever its α.", "The remaining notes are on the crystal's structure and ground state.", "The gap in r²SCAN is typically 20 to 30% too narrow, by our tests."], "caution": "Some of these results are doubtful; see the notes after them.", "structure": {"cell": {"a": 13.597, "b": 4.113, "c": 7.047, "beta": 100.27}, "sites": [["Mg", "2a", 0, 0, 0], ["Mg", "2a", 0.2533, 0, 0.7495], ["Hg", "2a", 0.5029, 0, 0.5053], ["Hg", "2a", 0.7493, 0, 0.2364], ["S", "2a", 0.0709, 0, 0.7035], ["S", "2a", 0.3114, 0, 0.4403], ["S", "2a", 0.5571, 0, 0.1745], ["S", "2a", 0.8171, 0, 0.9194]], "relaxed_in": "r²SCAN", "starting_structure": "a calculated one from the Alexandria database"}, "values": {"electron_frohlich_coupling": 0.994, "electron_polaron_binding_meV": 27, "electron_polaron_mass_m_e": 0.24, "hole_frohlich_coupling": 2.05, "hole_polaron_binding_meV": 58, "hole_polaron_mass_m_e": 1.2, "mean_longitudinal_polar_phonon_meV": 27}, "ground_state": {"method": "r²SCAN", "program": "dft", "energy_above_hull_meV_per_atom": 36, "magnetic_order": "none"}, "notes_on_the_results": {"notes": ["ε∞ is 5.61 and ε₀ is 11.8, and 1/ε∞ − 1/ε₀, as a mean over directions, is 0.0935. The longitudinal polar modes that screen most lie between 7 and 48 meV. One mean stands for them only roughly.", "Electrons, at Γ: the conductivity mass is 0.20, and α uses ⟨√m⟩² = 0.20. Summed over the polar modes, α is 0.99, and with a mean phonon of 27 meV the length √(ħ/2mω) is 26.4 Å. The polaron is bound by 27.5 meV, and its mass is 0.24.", "Holes, at Γ: the conductivity mass is 0.64, and α uses ⟨√m⟩² = 0.87. Summed over the polar modes, α is 2.05, and with a mean phonon of 28 meV the length √(ħ/2mω) is 12.6 Å. The polaron is bound by 58.4 meV, and its mass is 1.2. With the band's anisotropy, the coupling adds to the polaron's mass, to first order, as α = 3.20 would in a round band. By direction and band, the masses run from about 0.19 to 5.5 or more, so one mass stands for them only roughly. The band is no ellipsoid, and by a rough estimate its warping could change the polaron's mass by a tenth to a fifth.", "Each band within 0.12 eV of an edge is calculated out to 0.4 Å⁻¹ from it, and interpolated smoothly between the calculated directions. The conductivity mass is from the carriers' mean squared speed in those bands, by Boltzmann's weights. Their kT is set to two fifths of the phonons' energy, so that a parabolic band's current would be carried at that energy.", "For the coupling and the range of masses, a band is taken as a parabola in each direction, which understates α and the polaron's mass where it flattens further out. Where it doesn't reach the phonons' energy, the parabola is fitted where it comes nearest to that, and is rough. In the coupling, a split-off band counts by its Boltzmann factor at 300 K, or is left out if it's over 0.04 eV away and flat in some direction. A polaron's mass is the conductivity mass times the factor that Feynman's whole solution gives for the ellipsoid that best fits its band.", "With so narrow a calculated gap, ε∞ and a light band's mass can be far off, and the polarons' values with them."]}, "run_times": {"this_property": ["r²SCAN DFPT Γ-point phonons, permittivity and Born charges with their ground state (8 atoms, 128 k-points, further k-points of its own for the field's response): 71 s on 16 vCPUs (AMD EPYC).", "r²SCAN single point with band energies, 2 runs (8 atoms, 60 k-points): 7 s (bands at 6 k-points) and 17 s (bands at 105 k-points) on 4 vCPUs (AMD EPYC).", "Together these used 21 vCPU-minutes."]}}